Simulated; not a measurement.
{"formula": "SrLa5Sn3", "space_group": "P6_3/mcm", "property": "magnetic ground state among collinear orders", "method": {"name": "r²SCAN", "program": "dft", "known_error": "On metals with no moment on V to Ni or in an f shell in our tests, it told rightly whether a magnet has a net moment or is an antiferromagnet in 4 of 7, gave moments to 7 of 18 that have no magnetic order, and made weak magnets' moments several times too large. Its competing phases and elements may have used any of our builds. Put on one zero, their energies agreed within 0.13 meV per atom in nine of ten, but about one magnetic run in fifty ended in another state."}, "notes": ["The moments are spins alone, and a site's is that within a sphere whose radius is about 0.4 of its atom's shortest bond.", "A label such as La1 counts that element's sites, in the structure's order.", "The values with spin–orbit coupling rest on a further run, with no atom moved and the spins started along c. All the others leave it out.", "r²SCAN can give a metal moments that are too large, or that the real one lacks, and can choose the wrong order."], "caution": "Some of these results are doubtful; see the notes after them.", "values": {"magnetic_order": "ferromagnetic", "kind_of_order_is_decided_in_this_method": true, "net_moment_μB_per_formula_unit": 3.49, "magnetisation_T": 0.14, "site_moments_μB": {"La1": 0.62, "La2": 0.23, "Sn": -0.06}, "spin_polarisation_at_fermi_level_percent": -21, "with_spin_orbit": {"sizes_of_spin_moments_μB": {"La": {"from": 0.24, "to": 0.64}}, "net_spin_moment_μB_per_formula_unit": 3.61}, "without_it_on_the_same_k_points": {"sizes_of_spin_moments_μB": {"La": {"from": 0.24, "to": 0.64}}, "net_spin_moment_μB_per_formula_unit": 3.61}, "list_of_orders": [{"order": "parallel spins", "energy_meV_per_magnetic_atom": 0}, {"order": "spins opposed in none of the La1–La1 pairs at 3.51 Å and all at 5.70 Å (0.7 μB on only 2/5 of the La)", "energy_meV_per_magnetic_atom": 16.3}, {"order": "spins opposed in all of the La1–La1 pairs at 3.51 Å and none at 5.70 Å (0.4 μB on only 2/5 of the La)", "energy_meV_per_magnetic_atom": 91}, {"order": "spins opposed in all of the La1–La1 pairs at 3.51 Å and all at 5.70 Å (0.4 μB on only 2/5 of the La)", "energy_meV_per_magnetic_atom": 113}]}, "structure": {"cell": {"a": 9.868, "c": 7.027}, "sites": [["Sr", "2b", 0, 0, 0], ["La", "4d", "1/3", "2/3", 0], ["La", "6g", 0.3391, 0, 0.25], ["Sn", "6g", 0.6695, 0, 0.25]], "relaxed_in": "r²SCAN", "starting_structure": "a calculated one from the Alexandria database"}, "ground_state": {"method": "r²SCAN", "program": "dft", "energy_above_hull_meV_per_atom": 25}, "notes_on_the_results": {"notes": ["By their coarse meshes of k-points, the list's energies can be several meV off.", "The polarisation is averaged over about 0.1 eV, and is negative since it favours the minority spin.", "This is the lowest state found from ten collinear starts. The list's distances and energies, per magnetic atom, are from rougher runs with fewer k-points, on the structure relaxed from parallel spins. With the two compared states relaxed and with the full k-points, the best other state lies 10.9 meV per magnetic atom higher. The list leaves out the state without moments, which lies at +138. The atoms that count as magnetic here are 2/5 of the La."]}}